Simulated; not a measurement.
{"formula": "Ca3Y2UN6", "space_group": "C2/m", "property": "spin–orbit splittings at the band edges", "method": {"name": "r²SCAN with spin–orbit coupling", "program": "dft", "known_error": "In our tests on 11 semiconductors with no atom heavier than tellurium, r²SCAN's split-off energies were typically 5% under the measured ones (in Carrier and Wei, arXiv:cond-mat/0403409), while its gaps are usually too narrow, and its spin splittings have had only one test against measurement (Sakano et al., arXiv:1205.3005)."}, "notes": ["The bands, and so the gap, were made self-consistent with spin–orbit coupling, with no atom moved.", "The crystal has an inversion, which with time reversal keeps every level twofold, so no band's spins are split.", "Coordinates of k are in the reciprocal axes of the conventional cell.", "The remaining notes are on the crystal's structure and ground state.", "In our tests against measurement, r²SCAN bound U₂N₃ too strongly, by 0.12 to 0.15 eV per atom, though it had UN's formation energy right.", "The gap in r²SCAN is typically 20 to 30% too narrow, by our tests.", "With spin–orbit coupling a gap in r²SCAN is usually too narrow, so it needn't be nearer the real one than the gap without."], "values": {"r²SCAN_gap_without_the_coupling_eV": 1.72, "r²SCAN_gap_with_the_coupling_eV": 1.6, "valence_top_at": "zone-boundary point k = (0.5, 0.5, −0.5)", "conduction_bottom_at": "near k = (0.71, 0, −0.35)", "valence_spin_splitting_meV": 0, "valence_spin_splitting_coefficient_α_eV_Å": 0, "conduction_spin_splitting_meV": 0, "conduction_spin_splitting_coefficient_α_eV_Å": 0}, "structure": {"cell": {"a": 6.002, "b": 10.398, "c": 6.023, "beta": 109.46}, "sites": [["Ca", "2a", 0, 0, 0], ["Ca", "4g", 0, 0.3332, 0], ["Y", "4h", 0, 0.1667, 0.5], ["U", "2d", 0, 0.5, 0.5], ["N", "4i", 0.2646, 0, 0.7155], ["N", "8j", 0.2284, 0.3451, 0.721]], "relaxed_in": "r²SCAN", "starting_structure": "a calculated one from the Alexandria database"}, "ground_state": {"method": "r²SCAN", "program": "dft", "energy_above_hull_meV_per_atom": 0, "magnetic_order": "none"}, "notes_on_the_results": {"notes": ["Without the coupling, neither edge is a threefold level that lies clear of the other bands, so no split-off energy is given."]}, "run_times": {"this_property": ["r²SCAN+SOC single point with band energies (12 atoms, 60 k-points, with a search for the band edges over many further k-points): 10 s on 16 vCPUs (AMD EPYC)."]}}